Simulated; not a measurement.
{"formula": "Sr4As2O", "space_group": "I4/mmm", "property": "lattice thermal conductivity", "of": {"temperature_K": 300}, "method": {"name": "the phonons' Boltzmann equation with three-phonon, four-phonon and isotope scattering, and wave-like tunnelling between branches, on forces from r²SCAN+rVV10", "program": "The DFT code, phono3py 4.13 and FourPhonon 1.3, with our own scripts for the force constants", "known_error": "In our tests near 300 K, some in PBEsol, crystals that were too anharmonic for this method or had imaginary modes came out at 0.3 to 4 times the measured value."}, "notes": ["The crystal is taken as perfectly ordered, and any mixing of its elements on one kind of site, as in a solid solution, would usually lower the conductivity, and greatly if their masses differ widely.", "An element's sites are numbered in the order in which the structure lists them.", "Wavevectors q are in the reciprocal axes of the conventional cell.", "The remaining notes are on the crystal's structure and ground state.", "The gap in r²SCAN+rVV10 is typically 20 to 30% too narrow, by our tests."], "caution": "Some of these results are doubtful; see the notes after them.", "structure": {"cell": {"a": 4.827, "c": 16.284}, "sites": [["Sr", "4c", 0, 0.5, 0], ["Sr", "4e", 0, 0, 0.1731], ["As", "4e", 0, 0, 0.364], ["O", "2a", 0, 0, 0]], "relaxed_in": "r²SCAN+rVV10", "starting_structure": "a calculated one from the Materials Project"}, "values": {"conductivity_W_per_m_K": null}, "ground_state": {"method": "r²SCAN+rVV10", "program": "dft", "energy_above_hull_meV_per_atom": 0, "magnetic_order": "none"}, "notes_on_the_results": {"notes": ["The conductivity isn't settled, since at 300 K the calculated widths of its phonons are on average 37.8% of their frequencies, counting none as over 100%, and we trust this perturbation theory only up to 8%. Without four-phonon scattering, whose calculated rates are unsure once they are so high, the mean width would be 14.5%. The fitted force constants give no imaginary phonon.", "The solution itself came to 0.66 W/(m K), as a mean over directions. That and the figures below may be far off, and count as no values. In our tests, crystals that were too anharmonic mostly came out at 0.4 to 0.9 times their measured conductivities, but CuI at 4 times. The force constants were fitted to the forces in 98 randomly displaced supercells, with Born charges found by perturbation theory with r²SCAN.", "By direction, the solution came to 0.66 W/(m K) in the plane of a and b, and 0.66 along c.", "The heat capacity is 1.45 MJ/(m³ K). In displacements as large as classical thermal motion's, the cubic forces are 16% of the harmonic ones. The strongest bonds set that figure, which says little of a loosely held atom. Over all the modes, most of which carry little heat, the phonons' widths are on average 37.8% of their frequencies, and would be 14.5% without four-phonon scattering. Four-phonon collisions make 37% of the scattering of those that carry the heat.", "Half of the heat is carried by phonons below 71 cm⁻¹, and nine tenths below 404, in a spectrum that reaches 457 and whose widest gap runs from 251 to 367. Half is carried by free paths of over 2.1 nm, in modes that hold 1.7% of the heat capacity. Half is carried by phonons that are faster than 2.5 km/s, and half by those that live longer than 1.2 ps. These medians follow whichever modes still carry the heat, so more scattering can raise them.", "By frequency, in steps of 50 cm⁻¹ from zero, the shares of the heat are 45, 11, 9, 9, 10, 0, 0, 6 and 10%. By branch, counted from the lowest at each wavevector, the first 6 carry 27, 16, 6, 1, 1 and 1%, and the other 15 together 48%.", "These are the 8 modes with the largest shares of the heat on this mesh of 1,690 wavevectors, each with its number of equivalent wavevectors, its frequency, speed and lifetime, and their joint share: branch 1 at q = (1/13, 0, 1/5), ×8, 18 cm⁻¹, 2.6 km/s, 24 ps, 6.1%; branch 2 at q = (0, 0, 1/5), ×2, 11 cm⁻¹, 2.6 km/s, 89 ps, 4.9%; branch 1 at q = (0, 0, 1/5), ×2, 11 cm⁻¹, 2.6 km/s, 89 ps, 4.9%; branch 1 at q = (1/13, 0, 0), ×4, 14 cm⁻¹, 2.6 km/s, 29 ps, 4.7%; branch 1 at q = (1/13, 0, 2/5), ×8, 26 cm⁻¹, 2.5 km/s, 18 ps, 3.2%; branch 3 at q = (1/13, 0, 0), ×4, 26 cm⁻¹, 4.8 km/s, 3.8 ps, 2.1%; branch 1 at q = (1/13, 0, 3/5), ×8, 34 cm⁻¹, 2.2 km/s, 12 ps, 1.5%; branch 2 at q = (0, 0, 2/5), ×2, 21 cm⁻¹, 2.4 km/s, 34 ps, 1.4%. The modes nearest Γ also stand for the longer waves that the mesh misses, so their shares, and those of the lowest frequencies, depend on the mesh. The four-phonon rates are sampled at random, so the lifetime and share of a mode that is scattered mostly that way can be far off.", "It would be 119% higher without four-phonon scattering, the same with one isotope of each element, and 1% lower by relaxation times, which treat every collision as resisting the flow. The rise without four-phonon scattering is more than those collisions' share suggests, partly since it rests on modes with little other scattering, which are sampled coarsely. Tunnelling between modes gives 32% of it, or 0.21 W/(m K), which is left out of the shares of the heat above. Our own correction for the longest sound waves, which phono3py's mesh samples poorly, gives 7% of the conductivity. In grains of 100 nm, whose walls scatter every phonon, it is 0.58 W/(m K), or 88% as much. Of the heat in those grains, tunnelling aside, half is carried below 109 cm⁻¹ and nine tenths below 412, and the lowest three branches carry 38%. With the bulk crystal's tunnelling, the conductivity within such a grain is 0.61 W/(m K) along a, 0.61 along b and 0.51 along c. Tunnelling isn't calculated again for the mean values without four-phonon scattering, with one isotope of each element and in grains, but is held at 0.21 W/(m K).", "By the fitted force constants, the lowest optical mode at Γ is 62 cm⁻¹, moving the atoms mostly along c, with 53% of its kinetic energy on O and 46% on Sr (38% on Sr2); and the lowest mode of the waves that double the cell, at q = (1/2, 1/2, 0), is 27 cm⁻¹, with 96% of its kinetic energy on Sr (69% on Sr2 and 28% on Sr1). Under 40 cm⁻¹ the fit can be off by tens of cm⁻¹, and can hide a weak instability.", "At 300 K its phonons are strongly damped. Heat then also shifts their frequencies, which is left out, and can change the value by a third or more.", "A separate calculation of its harmonic spectrum, by frozen waves, found no imaginary mode at its own wavevectors."]}, "run_times": {"this_property": ["Drawing of randomly displaced supercells: 1 s on 4 vCPUs (AMD EPYC).", "r²SCAN+rVV10 single point, 62 runs: from 9 s (28 atoms, 12 k-points) to 36 s (35 atoms, 3×3×3 k-mesh) on 16 vCPUs, summing to 15 min.", "r²SCAN+rVV10 single point, 40 runs: from 18 s (21 atoms, 12 k-points) to 31 s (28 atoms, 8 k-points) on 4 vCPUs (AMD EPYC), summing to 16 min.", "r²SCAN DFPT permittivity and Born charges with their ground state (7 atoms, 72 k-points, further k-points of its own for the field's response): 35 s on 4 vCPUs (AMD EPYC).", "phono3py and FourPhonon, phonon Boltzmann transport with three-phonon scattering and randomly sampled four-phonon processes, after a fit of force constants to given forces (7 atoms, 1,690 three-phonon q-points): 4.7 min on 16 vCPUs (AMD EPYC).", "Together these used 6.3 vCPU-hours."]}}